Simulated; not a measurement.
{"formula": "KCrGeS3", "space_group": "P2_1/m", "property": "electric field gradients and quadrupole couplings", "method": {"name": "r²SCAN", "program": "dft", "known_error": "In our tests on 74 crystals, none a known magnet or with a U, 83 quadrupole couplings lay typically 10% from the measured ones, but small ones can be far off, and in four salts with nearly degenerate d orbitals Fe's Mössbauer splittings were mostly 1.6 to 3 times too large."}, "notes": ["The gradients are for atoms at rest. Vzz is the tensor's principal value of largest size. A coupling is the size of eQVzz/h, for the isotope's tabulated quadrupole moment Q (Stone, IAEA, INDC(NDS)-0833, 2021). A site's number counts its element's sites in the structure's order.", "The gradients are those of the magnetic state, whose order, uneven filling of the orbitals or slight distortion can give a site a gradient or an asymmetry that the structure's symmetry forbids. Where it makes a site's atoms differ, the largest is given. An NQR line leaves out the hyperfine field of that order, which would split it.", "The remaining notes are on the crystal's structure and ground state.", "r²SCAN can choose the wrong magnetic order, or give one to a crystal that really has none."], "caution": "Some of these results are doubtful; see the notes after them.", "structure": {"cell": {"a": 7.904, "b": 3.633, "c": 10.229, "beta": 111.22}, "sites": [["K", "2e", 0.2087, 0.25, 0.2475], ["Cr", "2e", 0.6234, 0.25, 0.1501], ["Ge", "2e", 0.144, 0.25, 0.5604], ["S", "2e", 0.1468, 0.25, 0.7869], ["S", "2e", 0.5952, 0.25, 0.9104], ["S", "2e", 0.6401, 0.25, 0.3962]], "relaxed_in": "r²SCAN", "starting_structure": "a calculated one from the Open Quantum Materials Database"}, "values": {"sites": {"K": {"Vzz_1e21_V_per_m2": -2.68, "asymmetry": 0.16, "Vzz_axis": "at 44° to its shortest bond (to S)", "isotope": "39K", "quadrupole_coupling_size_MHz": 3.9, "highest_NQR_line_MHz": 1.96}, "Cr": {"Vzz_1e21_V_per_m2": 0.94, "asymmetry": 0.87, "isotope": "53Cr", "quadrupole_coupling_size_MHz": 3.4, "highest_NQR_line_MHz": 1.9}, "Ge": {"Vzz_1e21_V_per_m2": -10.2, "asymmetry": 0.1, "isotope": "73Ge", "quadrupole_coupling_size_MHz": 48.4, "highest_NQR_line_MHz": 8.05}, "S1": {"Vzz_1e21_V_per_m2": 7.6, "asymmetry": 0.17, "isotope": "33S", "quadrupole_coupling_size_MHz": 12.7, "highest_NQR_line_MHz": 6.4}, "S2": {"Vzz_1e21_V_per_m2": -2.02, "asymmetry": 0.76, "isotope": "33S", "quadrupole_coupling_size_MHz": 3.4, "highest_NQR_line_MHz": 1.86}, "S3": {"Vzz_1e21_V_per_m2": 5.49, "asymmetry": 0.82, "isotope": "33S", "quadrupole_coupling_size_MHz": 9.22, "highest_NQR_line_MHz": 5.09}}}, "ground_state": {"method": "r²SCAN", "program": "dft", "energy_above_hull_meV_per_atom": 41, "magnetic_order": "ferromagnetic", "kind_of_order_is_decided_in_this_method": false}, "notes_on_the_results": {"notes": ["Where the asymmetry is near 1, Vzz's sign and axis say little.", "The remaining notes are on the crystal's structure and ground state.", "The magnetic order is undecided, since the lowest states are too close to rank with confidence.", "Without a U, the gap in r²SCAN of a compound with moments on an open d shell can be several times too narrow."]}, "run_times": {"this_property": ["r²SCAN single point with electric field gradients (12 atoms, 144 k-points, spin-polarised): 21 s on 16 vCPUs (Intel Xeon)."]}}